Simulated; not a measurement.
{"formula": "BaAg2SnSe4", "space_group": "I222", "property": "Pockels effect", "method": {"name": "r²SCAN perturbation theory for χ⁽²⁾, the Raman tensors and the Born charges, and r²SCAN+rVV10 finite displacements for the vibrations at Γ, in a clamped cell at 0 K and at low optical frequency", "program": "The DFT code, with our own scripts for combining those by Veithen, Gonze and Ghosez's formula", "known_error": "The error of these figures isn't known, since our tests against measurement counted no such run."}, "notes": ["The values leave out spin–orbit coupling.", "The remaining notes are on the crystal's structure and ground state.", "r²SCAN+rVV10 puts Cu's and Ag's filled d levels too high, so such a compound's gap is typically 0.6 to 1.1 eV too narrow, and can close."], "caution": "Some of these results are doubtful; see the notes after them.", "values": {"largest_r_pm_per_V": null, "largest_n3r_pm_per_V": null, "largest_n3r_over_the_permittivity_along_the_field_pm_per_V": null}, "structure": {"cell": {"a": 7.14, "b": 7.463, "c": 8.339}, "sites": [["Ag", "4i", 0, 0, 0.3208], ["Ba", "2b", 0.5, 0, 0], ["Sn", "2d", 0, 0.5, 0], ["Se", "8k", 0.205, 0.3019, 0.1738]], "relaxed_in": "r²SCAN+rVV10", "starting_structure": "a measured one from the Crystallography Open Database"}, "ground_state": {"method": "r²SCAN+rVV10", "program": "dft", "energy_above_hull_meV_per_atom": 0, "magnetic_order": "none"}, "notes_on_the_results": {"notes": ["This run failed a check, so its figures are only in these notes, as calculated, and aren't given as values. In r²SCAN+rVV10 the least direct gap is only 0.60 eV, under our limit of 0.7 eV, below which a response of third order depends strongly on the gap, and may not be converged.", "The electrons' response keeps r²SCAN's own gap, which is about 0.4 eV on its k-mesh, though a mesh can miss the band edges. The cell is clamped, as above its acoustic resonances, so the part that a piezoelectric strain adds is left out.", "r in pm/V, with its electrons' and its ions' parts in brackets, and x, y and z along a, b and c: r₄₁ = +5.48 (+1.70, +3.77), r₅₂ = +4.19 (+1.56, +2.63), r₆₃ = +3.22 (+1.35, +1.87), and symmetry gives the rest.", "The largest coefficient for any polarisation of the light and direction of the field is 5.48 pm/V, for light polarised at θ = 45° from z and φ = 90° from x, and a field along a. The clamped permittivity along that field is 12.5.", "Of that coefficient, taken as positive, the electrons give +1.70 pm/V and the ions +3.77. The ions' largest parts come from the vibrations at 49 cm⁻¹ (+2.98 pm/V, with its kinetic energy 65% on Ag and 18% on Se), 103 cm⁻¹ (+1.06 pm/V, with 70% on Se and 25% on Ba) and 237 cm⁻¹ (−0.71 pm/V, with 60% on Se and 39% on Sn).", "The electrons' refractive index n at low frequency is 2.821 for light polarised along a, 2.700 along b and 2.512 along c. A field E changes the refractive index n by −n³rE/2.", "The product n³r reaches 97.9 pm/V, for light polarised at θ = 51° from z and φ = 60° from x, and a field at θ = 71° from z and φ = 24° from x. There n is 2.638 and r is 5.33 pm/V, of which the electrons give +1.77 pm/V and the ions +3.56. The ions' largest parts come from the vibrations at 49 cm⁻¹ (+2.17 pm/V, with its kinetic energy 65% on Ag and 18% on Se) and 103 cm⁻¹ (+0.77 pm/V, with 70% on Se and 25% on Ba).", "The ratio of n³r to the clamped permittivity along the field reaches 7.87 pm/V, for light polarised at θ = 54° from z and φ = 58° from x, and a field at θ = 60° from z and φ = 20° from x. There n is 2.649, the clamped permittivity is 12.2, and r is 5.17 pm/V, of which the electrons give +1.75 pm/V and the ions +3.42. The ions' largest parts come from the vibrations at 49 cm⁻¹ (+1.96 pm/V, with its kinetic energy 65% on Ag and 18% on Se) and 103 cm⁻¹ (+0.70 pm/V, with 70% on Se and 25% on Ba)."]}, "run_times": {"this_property": ["r²SCAN DFPT Raman tensors and χ⁽²⁾ with their ground state (8 atoms, 4×4×4 k-mesh, 9×9×9 k-mesh for the density and further k-points of its own for the field's response): 15 min on 16 vCPUs (AMD EPYC).", "r²SCAN+rVV10 finite-difference Γ-point phonons with their ground state (8 atoms, 192 k-points): 98 s on 16 vCPUs (AMD EPYC).", "r²SCAN DFPT permittivity and Born charges with their ground state (8 atoms, 192 k-points, 8×8×8 k-mesh for the density and further k-points of its own for the field's response): 73 s on 16 vCPUs (AMD EPYC).", "Together these used 4.8 vCPU-hours."]}}